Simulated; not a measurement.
{"formula": "C15H15N3O5S", "space_group": "P-1", "property": "band gap", "method": {"name": "HSE06, without phonons or spin–orbit coupling, but for the values that name the coupling", "program": "dft", "known_error": "In our tests on crystals of molecules or rare-gas atoms, HSE06's gap was 2 to 4.6 eV narrower than our G₀W₀'s and 3.8 narrower than one measured band gap, though 0.3 above one edge of absorption."}, "notes": ["HSE06's band edges were sought on its k-mesh, at points where the ground state's bands lie at or near their edges, and where its own levels pointed to a narrower gap. So a place that symmetry doesn't fix is usually taken from those bands, and is only rough.", "Coordinates of k are in the reciprocal axes of the conventional cell."], "structure": {"cell": {"a": 8.861, "b": 9.334, "c": 9.479, "alpha": 88.52, "beta": 75.21, "gamma": 74.55}, "sites": [["C", "2i", 0.0057, 0.3033, 0.0261], ["C", "2i", 0.095, 0.6633, 0.1814], ["C", "2i", 0.1873, 0.666, 0.397], ["C", "2i", 0.2626, 0.4954, 0.5492], ["C", "2i", 0.295, 0.6268, 0.5851], ["C", "2i", 0.2986, 0.3673, 0.6254], ["C", "2i", 0.2937, 0.9392, 0.9274], ["C", "2i", 0.3178, 0.0121, 0.7975], ["C", "2i", 0.3707, 0.6339, 0.6946], ["C", "2i", 0.3709, 0.3756, 0.7381], ["C", "2i", 0.3951, 0.0976, 0.2491], ["C", "2i", 0.4078, 0.5056, 0.771], ["C", "2i", 0.4186, 0.1759, 0.1214], ["C", "2i", 0.4254, 0.844, 0.9668], ["C", "2i", 0.4738, 0.9947, 0.7092], ["H", "2i", 0.0345, 0.2133, 0.0979], ["H", "2i", 0.11, 0.3453, 0.9782], ["H", "2i", 0.0941, 0.606, 0.9155], ["H", "2i", 0.1188, 0.8512, 0.2827], ["H", "2i", 0.1627, 0.4495, 0.3767], ["H", "2i", 0.1728, 0.9542, 0.9973], ["H", "2i", 0.2152, 0.0809, 0.7636], ["H", "2i", 0.2378, 0.8439, 0.4914], ["H", "2i", 0.2718, 0.2666, 0.5975], ["H", "2i", 0.3155, 0.2508, 0.0926], ["H", "2i", 0.3999, 0.7341, 0.7189], ["H", "2i", 0.4006, 0.2781, 0.8006], ["H", "2i", 0.4054, 0.7858, 0.0676], ["H", "2i", 0.4664, 0.5072, 0.8583], ["H", "2i", 0.4943, 0.052, 0.6083], ["O", "2i", 0.0403, 0.7605, 0.089], ["O", "2i", 0.1133, 0.5301, 0.1745], ["O", "2i", 0.1122, 0.2683, 0.3796], ["O", "2i", 0.1233, 0.0325, 0.2691], ["O", "2i", 0.2135, 0.0355, 0.4911], ["N", "2i", 0.1303, 0.7375, 0.2881], ["N", "2i", 0.1974, 0.5242, 0.43], ["N", "2i", 0.2451, 0.7312, 0.488], ["S", "2i", 0.1954, 0.1103, 0.3558]], "relaxed_in": "r²SCAN+rVV10", "starting_structure": "a measured one from the Crystallography Open Database"}, "values": {"band_gap_eV": 4.72, "gap_type": "indirect", "valence_top_at": "zone-boundary point k = (0.5, 0.5, 0)", "conduction_bottom_at": "zone-boundary point k = (0, 0.5, 0)", "least_direct_gap_eV": 4.76, "least_direct_gap_at": "near k = (0.4, 0.15, 0.23)", "band_gap_with_spin_orbit_eV": 4.72}, "ground_state": {"method": "r²SCAN+rVV10", "program": "dft", "energy_above_hull_meV_per_atom": 191, "band_gap_eV": 3.95, "magnetic_order": "none"}, "notes_on_the_results": {"notes": ["Spin–orbit coupling doesn't change the gap in r²SCAN on this structure, and so is taken not to change HSE06's."]}, "run_times": {"this_property": ["HSE06 single point with band energies (78 atoms, 12 k-points, bands at 7 k-points): 30 s on 32 vCPUs (AMD EPYC).", "r²SCAN single point, 2 runs (78 atoms): 16 s (12 k-points) and 41 s (60 k-points) on 16 vCPUs (Intel Xeon).", "r²SCAN single point with band energies, 2 runs (78 atoms, 12 k-points): 19 s (bands at 45 k-points) and 83 s (bands at 70 k-points) on 16 vCPUs.", "r²SCAN+SOC single point with band energies (78 atoms, 12 k-points, with a search for the band edges over many further k-points): 24 s on 16 vCPUs (AMD EPYC).", "Together these used 65 vCPU-minutes.", "Of these, the runs added for a study of the band edges with spin–orbit coupling (methods run: r²SCAN, r²SCAN+SOC) used 49 vCPU-minutes.", "A calculation may also rest on runs that weren't added for it."]}}